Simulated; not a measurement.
{"formula": "Na3TeCl7", "space_group": "Cm", "property": "Bader charges", "method": {"name": "r²SCAN+rVV10, with Bader's analysis of the density", "program": "our DFT code", "known_error": "In our tests on over 100 crystals, our DFT code's and VASP's mean charges of an element differed by 0.01 e in the median, and by about 0.3 e at most, in perchlorates, where our DFT code's match a calculation with all the electrons."}, "notes": ["Sites are numbered by element in the order of the structure's list, and are given only where an element's atoms differ by 0.05 e or more.", "A Bader charge is not an oxidation state: in a salt it's usually smaller, and in an alloy it also counts how the atoms share the space.", "Our own script averages the atoms' charges, and gives any maximum of the density on a bond between two like atoms of a non-metal or metalloid to those atoms.", "The values leave out spin–orbit coupling.", "The remaining notes are on the crystal's structure and ground state.", "The gap of a halide in r²SCAN+rVV10 is typically 25 to 35% too narrow, by our tests.", "With spin–orbit coupling a gap in r²SCAN+rVV10 is usually too narrow, so it needn't be nearer the real one than the gap without."], "caution": "The crystal's structure or ground state is in some doubt; see the notes after the results.", "values": {"mean_charges_e": {"Na": 0.89, "Te": 1.84, "Cl": -0.65}, "charges_of_unlike_sites_e": {"Cl1": -0.86, "Cl2": -0.51, "Cl3": -0.68, "Cl4": -0.66, "Cl5": -0.57}, "mean_basin_volumes_Å3": {"Na": 10.2, "Te": 17.4, "Cl": 34.4}}, "structure": {"cell": {"a": 9.919, "b": 9.679, "c": 6.362, "beta": 100.92}, "sites": [["Na", "2a", 0, 0, 0], ["Na", "4b", 0.2051, 0.241, 0.539], ["Te", "2a", 0.6146, 0, -0.0309], ["Cl", "2a", 0.115, 0, 0.4075], ["Cl", "2a", 0.4753, 0, 0.2442], ["Cl", "2a", 0.7759, 0, 0.6755], ["Cl", "4b", -0.0165, 0.2891, 0.7563], ["Cl", "4b", 0.2757, 0.3203, 0.1521]], "relaxed_in": "r²SCAN+rVV10", "starting_structure": "a calculated one from the Alexandria database"}, "ground_state": {"method": "r²SCAN+rVV10", "program": "our DFT code", "energy_above_hull_meV_per_atom": 72, "magnetic_order": "none"}, "notes_on_the_results": {"notes": ["The basins leave out 4% of the cell, where the density is under 0.001 electrons per bohr³.", "The remaining notes are on the crystal's structure and ground state.", "The crystal's relaxation moved far from the starting structure."]}, "run_times": {"this_property": ["Our DFT code, r²SCAN+rVV10 single point with Bader charges (11 atoms, 147 k-points): 15 s on 16 vCPUs (Intel Xeon)."]}}